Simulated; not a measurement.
{"formula": "ScMoFe4", "space_group": "F-43m", "property": "electric field gradients and quadrupole couplings", "method": {"name": "r²SCAN", "program": "dft", "known_error": "In our tests on 74 crystals, none a known magnet or with a U, 83 quadrupole couplings lay typically 10% from the measured ones, but small ones can be far off, and in four salts with nearly degenerate d orbitals Fe's Mössbauer splittings were mostly 1.6 to 3 times too large."}, "notes": ["The gradients are for atoms at rest. Vzz is the tensor's principal value of largest size.", "The gradients are those of the magnetic state, whose order, uneven filling of the orbitals or slight distortion can give a site a gradient or an asymmetry that the structure's symmetry forbids. Where it makes a site's atoms differ, the largest is given.", "The remaining notes are on the crystal's structure and ground state.", "r²SCAN puts the magnetic metals Cr, Fe and Co too low in energy beside many of their compounds, so one that has been made can seem unstable, most of all where that element is among its competing phases.", "r²SCAN can give a metal moments that are too large, or that the real one lacks, and can choose the wrong order."], "values": {"sites": {"Sc": {"Vzz_1e21_V_per_m2": 0.0}, "Mo": {"Vzz_1e21_V_per_m2": 0.0}, "Fe": {"Vzz_1e21_V_per_m2": -6.09, "asymmetry": 0.0, "Vzz_axis": "along ⟨111⟩"}}}, "structure": {"cell": {"a": 6.902}, "sites": [["Sc", "4a", 0, 0, 0], ["Mo", "4c", 0.25, 0.25, 0.25], ["Fe", "16e", 0.6248, 0.6248, 0.6248]], "relaxed_in": "r²SCAN", "starting_structure": "a calculated one from the Alexandria database"}, "ground_state": {"method": "r²SCAN", "program": "dft", "energy_above_hull_meV_per_atom": 149, "magnetic_order": "ferrimagnetic"}, "notes_on_the_results": {"notes": ["Among the atoms of Fe, Vzz lies along 4 different directions.", "By Löwdin's projections, Fe's d orbitals hold 6.75 electrons, and dxy + dx²−y² − (dxz + dyz)/2 − dz² is −0.13, with z along the axis of Vzz. These counts move charge from anions to cations, so they compare only between sites with like neighbours, and to about 0.03 electron. A positive imbalance makes Vzz more positive, but uneven p orbitals, which aren't counted, often outweigh it."]}, "run_times": {"this_property": ["r²SCAN single point with electric field gradients (6 atoms, 17×17×17 k-mesh, spin-polarised): 32 s on 16 vCPUs (AMD EPYC).", "r²SCAN single point with electric field gradients (6 atoms, 13×13×13 k-mesh, spin-polarised): 50 s on 4 vCPUs (AMD EPYC).", "r²SCAN single point (6 atoms, 10×10×10 k-mesh, spin-polarised): 28 s on 4 vCPUs (AMD EPYC).", "Together these used 14 vCPU-minutes."]}}